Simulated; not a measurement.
{"formula": "MnPd12Ag3", "space_group": "P4/mmm", "property": "vacancy", "of": {"defect": "Mn vacancy", "charge": 0}, "method": {"name": "r²SCAN supercell, relaxed in a fixed cell", "program": "dft", "known_error": "In 25 pure metals the vacancy's energy was 0.3 eV from the measured one on average and up to 1.1 eV off; no alloy or metallic compound was checked, and of magnetic compounds only two oxides, whose O vacancies were 0.3 and 0.9 eV too high."}, "notes": ["It is in a ferromagnetic supercell of 80 atoms that repeats every 8.8 Å.", "In the compound the chemical potential of Mn is at most its element's, and wherever it is lower, the vacancy costs less by as much.", "The remaining notes are on the crystal's structure and ground state.", "r²SCAN can give a metal moments that are too large, or that the real one lacks, and can choose the wrong order."], "caution": "The crystal's structure or ground state is in some doubt; see the notes after the results.", "values": {"formation_energy_with_its_atom_put_in_its_element_eV": 2.81, "the_same_with_no_atom_moved_eV": 2.85, "element_as": "antiferromagnetic δ-Mn (space group Im-3m, lower in r²SCAN than its usual form)", "change_of_net_moment_muB": -4.1}, "structure": {"cell": {"a": 3.941, "c": 15.759}, "sites": [["Mn", "1a", 0, 0, 0], ["Pd", "1c", 0.5, 0.5, 0], ["Pd", "1d", 0.5, 0.5, 0.5], ["Pd", "2h", 0.5, 0.5, 0.2475], ["Pd", "4i", 0, 0.5, 0.121], ["Pd", "4i", 0, 0.5, 0.3741], ["Ag", "1b", 0, 0, 0.5], ["Ag", "2g", 0, 0, 0.2481]], "relaxed_in": "r²SCAN", "starting_structure": "a calculated one from the Alexandria database"}, "ground_state": {"method": "r²SCAN", "program": "dft", "energy_above_hull_meV_per_atom": 12, "magnetic_order": "ferromagnetic", "kind_of_order_is_decided_in_this_method": false}, "notes_on_the_results": {"notes": ["Relaxing moves the nearest atoms: 12 Pd by 0.03 Å inwards.", "A learned potential (PET-OMat) gave DFT its first guess, and found no other low minimum by pushing the atoms around this vacancy.", "The remaining notes are on the crystal's structure and ground state.", "The magnetic order is undecided, since the lowest states are too close to rank with confidence."]}, "run_times": {"this_property": ["The learned potential PET-OMat, relaxations of a supercell with a vacancy (79 atoms, 1 defect position): 26 s on 16 vCPUs (Intel Xeon).", "r²SCAN relaxation in a fixed cell, 2 runs (18 k-points, spin-polarised, 3 steps): 2.8 min (79 atoms) and 7.1 min (80 atoms) on 16 vCPUs (Intel Xeon).", "r²SCAN single point, 3 runs (spin-polarised): from 2.4 min (79 atoms, 18 k-points) to 12 min (79 atoms, 120 k-points) on 16 vCPUs, summing to 19 min.", "r²SCAN single point (16 atoms, 90 k-points, spin-polarised): 52 s on 4 vCPUs (AMD EPYC).", "Together these used 7.8 vCPU-hours.", "Its runs, timed or not, include those on the perfect crystal, but not any shared ones behind its element's energy."]}}